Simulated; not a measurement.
{"formula": "BaSrMgAsP", "space_group": "Cmc2_1", "property": "spin–orbit splittings at the band edges", "method": {"name": "r²SCAN with spin–orbit coupling", "program": "dft", "known_error": "In our tests on 11 semiconductors with no atom heavier than tellurium, r²SCAN's split-off energies were typically 5% under the measured ones (in Carrier and Wei, arXiv:cond-mat/0403409), while its gaps are usually too narrow, and its spin splittings have had only one test against measurement (Sakano et al., arXiv:1205.3005)."}, "notes": ["The bands, and so the gap, were made self-consistent with spin–orbit coupling, with no atom moved.", "Coordinates of k are in the reciprocal axes of the conventional cell.", "The remaining notes are on the crystal's structure and ground state.", "The gap in r²SCAN+rVV10 is typically 20 to 30% too narrow, by our tests."], "values": {"r²SCAN_gap_without_the_coupling_eV": 1.28, "r²SCAN_gap_with_the_coupling_eV": 1.23, "valence_top_at": "near k = (0.01, 0.01, 0)", "conduction_bottom_at": "zone-boundary point k = (0, 1, 0)", "valence_split_off_energy_eV": 0.17, "valence_spin_splitting_meV": 22, "valence_spin_splitting_coefficient_α_eV_Å": 0.54, "conduction_spin_splitting_meV": 0, "conduction_spin_splitting_coefficient_α_eV_Å": "under 0.05"}, "structure": {"cell": {"a": 4.463, "b": 17.176, "c": 7.645}, "sites": [["Ba", "4a", 0, 0.2064, 0], ["Sr", "4a", 0, 0.0351, 0.3307], ["Mg", "4a", 0, 0.4073, 0.1768], ["As", "4a", 0, 0.442, 0.5344], ["P", "4a", 0, 0.1624, 0.5974]], "relaxed_in": "r²SCAN+rVV10", "starting_structure": "a calculated one from the Open Quantum Materials Database"}, "ground_state": {"method": "r²SCAN+rVV10", "program": "dft", "energy_above_hull_meV_per_atom": 0, "magnetic_order": "none"}, "notes_on_the_results": {"notes": ["Without the coupling, the valence edge at Γ has three levels within 242 meV. With it, the second pair of levels there lies 109 meV lower than the first, and the third 314 meV lower. That fits one threefold level which the crystal field has split, with a split-off energy of 167 meV, though the levels' orbitals weren't examined.", "Without the coupling, the conduction edge isn't a threefold level that lies clear of the other bands, so it gets no split-off energy.", "Spins at the valence edge: the band's two branches lie 22 meV apart. The edge lies 0.020 Å⁻¹ from Γ, where time reversal makes them meet, and 4.9 meV higher than the band there. Near Γ they part by 2αk, with a linear coefficient α of 0.54 eV Å along [1 0 0] and next to nothing across it. The spins keep mostly to one axis, along [0 1 0]. Their component along it makes up 100% of their squared length, with each direction of k weighted by its splitting squared. Rashba's pattern makes up 46% of the spins' squared length, with the same weights.", "Spins at the conduction edge: the band's two branches lie within 1 meV of each other. Near the zone-boundary point k = (0, 1, 0) they have no splitting that is linear in k, or one with a coefficient under 0.05 eV Å. The fit gives about 0.025, which is too small to be resolved here."]}, "run_times": {"this_property": ["r²SCAN single point, 2 runs (10 atoms): 9 s (45 k-points) and 21 s (160 k-points) on 4 vCPUs (AMD EPYC).", "r²SCAN single point with band energies, 2 runs (10 atoms, 45 k-points): 13 s (bands at 8 k-points) and 21 s (bands at 62 k-points) on 4 vCPUs (AMD EPYC).", "r²SCAN+SOC single point with band energies (10 atoms, 45 k-points, with a search for the band edges over many further k-points): 44 s on 16 vCPUs (AMD EPYC).", "Together these used 16 vCPU-minutes."]}}